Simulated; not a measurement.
{"material": "PdSn₃ on CdTe(001)", "family": "metallic compounds on III–V and II–VI semiconductors", "design": {"semiconductor": "CdTe", "face": "(001)", "contact": "PdSn3"}, "name": "PdSn₃ on CdTe(001)", "semiconductor": "CdTe", "semiconductor_face": "(001)", "contact": "PdSn3", "contact_structure": "relaxed from COD 1536193", "contact_space_group": "Cmce", "spin": "none, so any magnetic order is left out", "terminating_element": null, "segregated_element": null, "method": "Periodic cells of alternating semiconductor and contact, each with two interfaces and its own orientation of the contact, which takes the strain. The learned potential PET-MAD chose each cell's endings and arrangement. Our DFT code then relaxed all but the semiconductor's middle in r²SCAN (PAW, 480 eV). A barrier joins r²SCAN's Fermi level to the bulk's HSE06 band edges through the electrostatic potential in that middle, with spin–orbit coupling in the valence edge. It and the interface energy are means of the cell's two interfaces. The interface energy is against the bulk semiconductor and the strained contact, whose strain energy is the learned potential's, at the chemical potentials given, and against the pure element for any added atoms. A relaxation has settled once its forces are under 0.12 eV/Å and the next step promises under 0.03 eV, or once they are under 0.35 eV/Å and two steps have gained under 0.03 eV.", "check_against_measurements": {"summary": "This method failed its comparison with measurements on such contacts. Against 47 published barriers of cleanly laid contacts on III–V crystals, nearly all pure metals and two on an antimony-covered face, it was 0.30 eV off (root mean square), and 0.19 eV too low on average. The difference between two contacts on one crystal was 0.22 eV off, which is worse than the 0.17 eV of predicting none, though the difference between two semiconductors under one metal did beat that. These compounds, the ordered alloys and interface energies are unchecked. So these values are this method's, and aren't known to be a real contact's.", "properties": {}}, "notes": ["with one cell, the barrier is that of the arrangement found, and another search could give a different one", "every interface is clean and at 0 K; the search lets the outer 3 to 4 Å of each crystal mix, which for a reactive metal can take up most or all of the contact, as that may be only 11 Å thick", "the search is short and can miss the lowest arrangement, and the barriers have no image lowering or band bending", "the k-mesh is shifted to leave out the zone's centre, so states at a band's very edge aren't sampled; a negative barrier means that the Fermi level lies in the band, and its size is rough", "VASP supplied the band edges' small steps from the k-mesh to the true extrema, and the spin–orbit shift", "the comparison with measurements above has no II–VI crystal; in a separate one, electron barriers on ZnS, ZnTe and CdTe were nearly 0.4 eV too low"], "caution": "Some of these results are doubtful; see the notes after them.", "electron_barrier_eV": 0.29, "hole_barrier_eV": 0.96, "hse06_band_gap_eV": 1.24, "interface_energy_J_per_m2": 0.33, "values_are": "means over the cells", "cells_without_a_result": 0, "barrier_standard_error_eV": 0.14, "barrier_standard_error_is": "from the 0.14 eV by which such a contact's cells usually scatter", "chemical_potentials_against_the_elements_eV": {"Cd": -0.57, "Te": -0.57, "Pd": -0.6, "Sn": -0.2}, "cells": [{"contact_face": "(100)", "contact_strains_percent": [1.2, 0.4], "area_angstrom2": 43.0, "formula": "Cd14Pd8Sn16Te16", "electron_barrier_eV": 0.29, "hole_barrier_eV": 0.96, "interface_energy_J_per_m2": 0.33, "k_mesh": [4, 4, 1], "largest_force_eV_per_angstrom": 0.082, "relaxation_settled": true, "thickest_mixed_layer_angstrom": 0.0, "contact_atoms": 24, "contact_atoms_over_3.6_angstrom_from_the_semiconductors": 16, "structure_from_the_learned_potential": {"lattice_angstrom": [[4.639, 4.639, 0.0], [-4.639, 4.639, 0.0], [2.305, -2.314, 37.487]], "species": ["Pd", "Pd", "Sn", "Sn", "Sn", "Sn", "Pd", "Pd", "Te", "Te", "Cd", "Cd", "Te", "Te", "Cd", "Cd", "Te", "Te", "Cd", "Cd", "Te", "Te", "Cd", "Cd", "Te", "Te", "Cd", "Cd", "Te", "Te", "Cd", "Cd", "Te", "Te", "Cd", "Cd", "Te", "Te", "Pd", "Pd", "Sn", "Sn", "Sn", "Sn", "Pd", "Pd", "Sn", "Sn", "Sn", "Sn", "Sn", "Sn", "Sn", "Sn"], "cartesian_positions_angstrom": [[2.322, 2.32, -15.959], [2.319, 6.958, -15.955], [3.138, 4.641, -14.456], [-3.143, 4.634, -14.456], [-0.003, 6.14, -14.363], [0.001, 3.128, -14.362], [2.319, 2.318, -13.13], [2.316, 6.95, -13.127], [-2.29, 4.636, -11.476], [2.302, 4.633, -11.471], [0.008, -0.001, -9.867], [0.006, 4.638, -9.778], [0.005, 2.3, -8.2], [0.004, 6.978, -8.2], [-2.314, 2.319, -6.548], [2.325, 2.319, -6.547], [-2.32, 4.639, -4.92], [2.32, 4.639, -4.92], [4.639, 4.639, -3.28], [0.0, 4.639, -3.28], [0.0, 2.32, -1.64], [0.0, 6.959, -1.64], [2.32, 6.959, 0.0], [2.32, 2.32, 0.0], [-2.32, 4.639, 1.64], [2.32, 4.639, 1.64], [4.639, 4.639, 3.28], [0.0, 4.639, 3.28], [0.0, 2.32, 4.92], [0.0, 6.959, 4.92], [2.322, 6.956, 6.547], [2.322, 2.318, 6.546], [2.325, 4.638, 8.2], [-2.344, 4.638, 8.199], [-0.01, 4.647, 9.782], [4.631, 4.646, 9.861], [-0.008, 6.943, 11.471], [-0.011, 2.345, 11.473], [2.318, 6.955, 13.123], [2.313, 2.322, 13.124], [-1.519, 4.644, 14.354], [1.496, 4.638, 14.358], [-0.016, 1.501, 14.458], [-0.009, 7.781, 14.458], [2.304, 2.323, 15.956], [2.303, 6.964, 15.956], [-3.072, 4.637, 17.328], [3.04, 4.648, 17.329], [-0.015, 3.093, 17.325], [-0.02, 6.19, 17.326], [2.311, 5.383, 20.156], [0.758, 2.327, 20.162], [-0.785, 6.962, 20.163], [-2.34, 3.908, 20.157]]}, "structure_relaxed_in_r2scan": {"lattice_angstrom": [[4.639, 4.639, 0.0], [-4.639, 4.639, 0.0], [2.307, -2.315, 37.325]], "species": ["Pd", "Pd", "Sn", "Sn", "Sn", "Sn", "Pd", "Pd", "Te", "Te", "Cd", "Cd", "Te", "Te", "Cd", "Cd", "Te", "Te", "Cd", "Cd", "Te", "Te", "Cd", "Cd", "Te", "Te", "Cd", "Cd", "Te", "Te", "Cd", "Cd", "Te", "Te", "Cd", "Cd", "Te", "Te", "Pd", "Pd", "Sn", "Sn", "Sn", "Sn", "Pd", "Pd", "Sn", "Sn", "Sn", "Sn", "Sn", "Sn", "Sn", "Sn"], "cartesian_positions_angstrom": [[2.321, 2.32, -15.925], [2.32, 6.959, -15.918], [3.169, 4.636, -14.499], [-3.169, 4.638, -14.501], [-0.001, 6.146, -14.256], [0.001, 3.126, -14.254], [2.32, 2.316, -13.082], [2.321, 6.951, -13.082], [-2.313, 4.634, -11.511], [2.318, 4.635, -11.508], [0.004, -0.0, -9.893], [0.002, 4.639, -9.84], [0.002, 2.309, -8.212], [0.002, 6.968, -8.212], [-2.318, 2.319, -6.567], [2.322, 2.32, -6.566], [-2.32, 4.639, -4.92], [2.32, 4.639, -4.92], [4.639, 4.639, -3.28], [0.0, 4.639, -3.28], [0.0, 2.32, -1.64], [0.0, 6.959, -1.64], [2.32, 6.959, 0.0], [2.32, 2.32, 0.0], [-2.32, 4.639, 1.64], [2.32, 4.639, 1.64], [4.639, 4.639, 3.28], [0.0, 4.639, 3.28], [0.0, 2.32, 4.92], [0.0, 6.959, 4.92], [2.32, 6.958, 6.571], [2.32, 2.319, 6.571], [2.324, 4.638, 8.221], [-2.334, 4.639, 8.221], [-0.006, 4.642, 9.856], [4.633, 4.642, 9.905], [-0.006, 6.958, 11.531], [-0.007, 2.325, 11.53], [2.315, 6.961, 13.107], [2.313, 2.321, 13.108], [-1.52, 4.642, 14.282], [1.501, 4.64, 14.28], [-0.009, 1.473, 14.528], [-0.012, 7.808, 14.53], [2.306, 2.322, 15.953], [2.305, 6.961, 15.947], [-2.981, 4.635, 17.278], [2.954, 4.648, 17.277], [-0.02, 3.09, 17.303], [-0.007, 6.188, 17.303], [2.314, 5.308, 20.09], [0.769, 2.318, 20.068], [-0.789, 6.97, 20.067], [-2.337, 3.982, 20.092]]}}], "notes_on_the_results": {"notes": ["in cell 1 the two interfaces together are rich in the semiconductor's anions, as the search could choose among a face's endings and add atoms; a real contact with fewer to draw on could have another barrier", "the chemical potentials given are in the middle of the range that the two crystals allow; the search could add or remove atoms at those, as if from a reservoir, and the interface energy includes what that gained; had the two crystals been their only source, with pure elements left over, the same cells would give about 0.8 J/m², or less if those elements reacted in turn", "the calculated gap is 0.2 to 0.4 eV narrower than the measured one"]}, "run_times": ["structure search with the learned potential PET-MAD (54 atoms): 427 s on 16 vCPUs (AMD EPYC).", "r²SCAN relaxation in our DFT code (54 atoms): 40 s on 16 vCPUs (AMD EPYC).", "r²SCAN single point in our DFT code (54 atoms): 122 s on 16 vCPUs (AMD EPYC)."]}